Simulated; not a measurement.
{"formula": "C14H12CoN4", "space_group": "C2/c", "property": "electric field gradients and quadrupole couplings", "method": {"name": "r²SCAN+rVV10", "program": "dft", "known_error": "In our tests on 74 crystals, none a known magnet or with a U, 83 quadrupole couplings lay typically 10% from the measured ones, but small ones can be far off, and in four salts with nearly degenerate d orbitals Fe's Mössbauer splittings were mostly 1.6 to 3 times too large."}, "notes": ["The gradients are for atoms at rest. Vzz is the tensor's principal value of largest size. A coupling is the size of eQVzz/h, for the isotope's tabulated quadrupole moment Q (Stone, IAEA, INDC(NDS)-0833, 2021). A site's number counts its element's sites in the structure's order.", "The gradients are those of the magnetic state, whose order, uneven filling of the orbitals or slight distortion can give a site a gradient or an asymmetry that the structure's symmetry forbids. Where it makes a site's atoms differ, the largest is given. An NQR line leaves out the hyperfine field of that order, which would split it.", "Our tests had no ²H, and no ¹⁴N in a molecule. Where water or a CH₃, NH₃ or NH₄ group turns, a measured coupling is an average, and can be far smaller.", "The remaining notes are on the crystal's structure and ground state.", "Without a U, the gap in r²SCAN+rVV10 of a compound with moments on an open d shell can be several times too narrow.", "r²SCAN+rVV10 can choose the wrong magnetic order, or give one to a crystal that really has none."], "caution": "Some of these results are doubtful; see the notes after them.", "structure": {"cell": {"a": 24.757, "b": 7.511, "c": 7.214, "beta": 89.92}, "sites": [["Co", "4e", 0, 0.0314, 0.25], ["C", "8f", 0.0979, 0.2229, 0.1268], ["C", "8f", 0.1037, 0.1341, 0.8384], ["C", "8f", 0.1348, 0.2083, 0.9803], ["C", "8f", 0.1981, 0.3306, 0.647], ["C", "8f", 0.1933, 0.2338, 0.9851], ["C", "8f", 0.2237, 0.2877, 0.8298], ["C", "8f", 0.2207, 0.1968, 0.1505], ["N", "8f", 0.0495, 0.1566, 0.0779], ["N", "8f", 0.0535, 0.1002, 0.8982], ["H", "8f", 0.1042, 0.2727, 0.2657], ["H", "8f", 0.1154, 0.0988, 0.6993], ["H", "8f", 0.1604, 0.4048, 0.664], ["H", "8f", 0.1884, 0.2086, 0.5708], ["H", "8f", 0.1974, 0.1493, 0.2683], ["H", "8f", 0.2253, 0.4089, 0.5606]], "relaxed_in": "r²SCAN+rVV10", "starting_structure": "a measured one from the Crystallography Open Database"}, "values": {"sites": {"Co": {"Vzz_1e21_V_per_m2": 4.69, "asymmetry": 0.23, "Vzz_axis": "along b", "isotope": "59Co", "quadrupole_coupling_size_MHz": 47.7, "highest_NQR_line_MHz": 10.2}, "C1": {"Vzz_1e21_V_per_m2": -1.72, "asymmetry": 0.58}, "C2": {"Vzz_1e21_V_per_m2": -1.93, "asymmetry": 0.65}, "C3": {"Vzz_1e21_V_per_m2": 1.3, "asymmetry": 0.09}, "C4": {"Vzz_1e21_V_per_m2": 0.67, "asymmetry": 0.93}, "C5": {"Vzz_1e21_V_per_m2": 2.19, "asymmetry": 0.61}, "C6": {"Vzz_1e21_V_per_m2": 2.59, "asymmetry": 0.33}, "C7": {"Vzz_1e21_V_per_m2": 2.42, "asymmetry": 0.26}, "N1": {"Vzz_1e21_V_per_m2": 6.84, "asymmetry": 0.54, "isotope": "14N", "quadrupole_coupling_size_MHz": 3.38, "highest_NQR_line_MHz": 2.99}, "N2": {"Vzz_1e21_V_per_m2": 6.57, "asymmetry": 0.52, "isotope": "14N", "quadrupole_coupling_size_MHz": 3.25, "highest_NQR_line_MHz": 2.86}, "H1": {"Vzz_1e21_V_per_m2": 2.94, "asymmetry": 0.08, "isotope": "2H", "quadrupole_coupling_size_MHz": 0.203, "highest_NQR_line_MHz": 0.157}, "H2": {"Vzz_1e21_V_per_m2": 2.97, "asymmetry": 0.09, "isotope": "2H", "quadrupole_coupling_size_MHz": 0.205, "highest_NQR_line_MHz": 0.158}, "H3": {"Vzz_1e21_V_per_m2": 2.79, "asymmetry": 0.03, "isotope": "2H", "quadrupole_coupling_size_MHz": 0.193, "highest_NQR_line_MHz": 0.146}, "H4": {"Vzz_1e21_V_per_m2": 2.78, "asymmetry": 0.01, "isotope": "2H", "quadrupole_coupling_size_MHz": 0.192, "highest_NQR_line_MHz": 0.145}, "H5": {"Vzz_1e21_V_per_m2": 2.87, "asymmetry": 0.08, "isotope": "2H", "quadrupole_coupling_size_MHz": 0.199, "highest_NQR_line_MHz": 0.153}, "H6": {"Vzz_1e21_V_per_m2": 2.79, "asymmetry": 0.04, "isotope": "2H", "quadrupole_coupling_size_MHz": 0.193, "highest_NQR_line_MHz": 0.146}}}, "ground_state": {"method": "r²SCAN+rVV10", "program": "dft", "energy_above_hull_meV_per_atom": 210, "magnetic_order": "antiferromagnetic"}, "notes_on_the_results": {"notes": ["By Löwdin's projections, Co's d orbitals hold 7.31 electrons, and dxy + dx²−y² − (dxz + dyz)/2 − dz² is +0.07, with z along the axis of Vzz. These counts move charge from anions to cations, so they compare only between sites with like neighbours, and to about 0.03 electron. A positive imbalance makes Vzz more positive, but uneven p orbitals, which aren't counted, often outweigh it.", "Where the asymmetry is near 1, Vzz's sign and axis say little.", "The remaining notes are on the crystal's structure and ground state.", "The crystal's relaxation moved far from the starting structure.", "Its volume ends 12% smaller and its cell's b ends 14% shorter than in the measured structure from which it began, which is beyond the usual error."]}, "run_times": {"this_property": ["r²SCAN+rVV10 single point with electric field gradients (62 atoms, 60 k-points, spin-polarised): 1.9 min on 16 vCPUs (AMD EPYC).", "r²SCAN+rVV10 single point (62 atoms, 60 k-points, spin-polarised): 2.2 min on 16 vCPUs (AMD EPYC).", "Together these used 65 vCPU-minutes."]}}